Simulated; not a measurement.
{"formula": "Sb3AsS6", "space_group": "Pmc2_1", "property": "refractive index and optical absorption", "method": {"name": "r²SCAN+rVV10 by independent particles, moved to HSE06's gap, without excitons, local fields, phonons or spin–orbit coupling", "program": "dft", "known_error": "In our tests on 54 crystals with direct gaps over 1.2 eV, it missed the refractive index measured below the gap by 3% on average, while Abbe numbers were about a quarter too high, and absorption near the edge was often only half the measured."}, "notes": ["Local fields would lower the index and the absorption most for light polarised perpendicular to its chains. If p, d or f levels of Sb form a band edge, spin–orbit coupling mixes them, which can brighten a weak or forbidden transition, though not one that parity forbids, and can shrink the spread between polarisations.", "The onsets share the error of HSE06's gap. In our tests on 150 semiconductors to which it gave 1 to 4 eV, HSE06 missed the measured gap by 0.3 eV on average, and was up to about 1 eV too narrow in ionic ones.", "Coordinates of k are in the reciprocal axes of the conventional cell.", "The remaining notes are on the crystal's structure and ground state.", "Without spin–orbit coupling, a narrow gap in r²SCAN+rVV10 of a compound of Sb, Te, Hg or Tl can be too wide as well as too narrow."], "caution": "Some of these results are doubtful; see the notes after them.", "values": {"refractive_index_at_long_wavelengths": 3.41, "electronic_permittivity": 11.6, "refractive_index_at_589_nm": 4.01, "refractive_index_at_589_nm_by_polarisation": {"along a": 4.58, "along b": 4.02, "along c": 3.34}, "birefringence_at_long_wavelengths": 0.666, "birefringence_at_589_nm": 1.237, "abbe_number": null, "onset_of_direct_absorption_at_1_per_μm_eV": 1.64, "onset_above_band_gap_eV": 0.19, "onset_of_direct_absorption_at_10_per_μm_eV": 2.06, "direct_absorption_at_589_nm_per_μm": 12, "efficiency_of_an_ideal_solar_cell_0.5_μm_thick_by_direct_absorption_percent": 26.9}, "structure": {"cell": {"a": 3.765, "b": 11.055, "c": 11.539}, "sites": [["Sb", "2a", 0, 0.083, 0], ["Sb", "2a", 0, 0.2863, 0.32], ["Sb", "2b", 0.5, 0.2232, 0.6127], ["As", "2b", 0.5, 0.4294, 0.9163], ["S", "2a", 0, 0.0628, 0.6704], ["S", "2a", 0, 0.3145, 0.8452], ["S", "2a", 0, 0.3838, 0.5119], ["S", "2b", 0.5, 0.1324, 0.4167], ["S", "2b", 0.5, 0.1967, 0.0948], ["S", "2b", 0.5, 0.4496, 0.2571]], "relaxed_in": "r²SCAN+rVV10", "starting_structure": "a calculated one from the Materials Project"}, "ground_state": {"method": "r²SCAN+rVV10", "program": "dft", "energy_above_hull_meV_per_atom": 20, "magnetic_order": "none"}, "notes_on_the_results": {"notes": ["Every transition is moved up by 0.42 eV, which makes the least direct gap 1.48 eV, as in HSE06. The band gap in HSE06 is 1.45 eV, and without phonons nothing is absorbed between the two.", "The transition across r²SCAN+rVV10's least direct gap, at the zone-boundary point k = (0, 0.5, 0), is weak: its Kane energy 2|p|²/m is 0.11 eV, as a mean over polarisations (0.00 along a, 0.32 along b and 0.00 along c). The first transition at that point whose mean Kane energy is 1 eV or more lies 1.06 eV higher.", "Some polarisation reaches 1 per μm at 1.56 eV, and at 1.70 eV all of them do, a spread of 0.14 eV. By axis, it is first reached at 1.70 eV along a, 1.65 eV along b and 1.56 eV along c.", "Up to 8 eV, the mean ε₂, smoothed, has a peak of 19 at 4.1 eV.", "Light of 589 nm lies above the direct gap, so the index there is the real part of a complex one, which we haven't tested and which can change fast with the wavelength. The mean index rises by 0.5083 from 656 to 486 nm, for an Abbe number of 5.9, which doesn't count, since the crystal absorbs at or near those wavelengths.", "Sunlight (AM1.5G) offers 31.0 mA/cm² above the band gap of 1.45 eV, of which a film 500 nm thick on a mirror, with no reflection at its front, absorbs 25.6. With only the radiative loss of a perfect absorber with that gap, a film's efficiency would be 26.9%."]}, "run_times": {"this_property": ["HSE06 single point with band energies (20 atoms, 32 k-points, bands at 1 k-point): 2.8 min on 32 vCPUs (AMD EPYC).", "r²SCAN+rVV10 single point with independent-particle optics, 2 runs (20 atoms, 40 k-points): 1.7 min (1 k-point for the optics, 30 empty bands) and 9.6 min (89 empty bands) on 4 vCPUs (AMD EPYC).", "Together these used 2.2 vCPU-hours."]}}